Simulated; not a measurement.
{"series": "Loss of NH2 from In(NH2)2Z as a radical, in the gas", "what_changes": "the ligand Z, which stays", "about": "These values are gathered from the members' own records, and the series may have further members that aren't given here. A pair of members is compared in the methods that have both. The methods disagree on it if two put it in opposite orders, each by more than any stated margin, and it's otherwise too close to tell if one is within that margin. Signs are counted likewise. A percentage is null where the mean size is within the margin. Agreement between methods doesn't show that they're right.", "quantities": [{"quantity": "the reaction's enthalpy at 298 K, in kJ/mol", "methods_and_checks": ["Single points, in Gaussian bases, on PBE0-D3(BJ) structures, with shared vibrational and spin–orbit terms. CCSD(T) is in a triple-zeta basis, with MP2's correction to quadruple zeta. A member may never have been made. The check that follows covers only the members that are marked as within it. On 36 measured main-group bond enthalpies (nearly all to H, halogens or alkyls, and none of them to Ga or In), ωB97M-V is off by a mean of 10 kJ/mol (3.1%), and passes the marks that were set beforehand."], "members": [{"member": "InMe(NH2)2 (Z = Me)", "ωB97M-V": 312.5, "PBE0-D3(BJ)": 297.0, "r²SCAN-D4": 285.4, "ωB97M(2)": 315.0, "CCSD(T)": 309.9}, {"member": "InCl(NH2)2 (Z = Cl)", "ωB97M-V": 298.0, "PBE0-D3(BJ)": 281.7, "r²SCAN-D4": 269.6, "ωB97M(2)": 301.6, "CCSD(T)": 295.5}, {"member": "In(NH2)3 (Z = NH2, amido)", "ωB97M-V": 302.3, "PBE0-D3(BJ)": 285.6, "r²SCAN-D4": 271.4, "ωB97M(2)": 305.3, "CCSD(T)": 300.1}, {"member": "In(NH2)2(NMe2) (Z = NMe2, dimethylamido)", "ωB97M-V": 302.9, "PBE0-D3(BJ)": 281.9, "r²SCAN-D4": 263.3, "ωB97M(2)": 305.5, "CCSD(T)": 298.8}], "agreement": {"margin": 4.0, "all methods": {"on_each_member's_sign": {"agree": 4, "disagree": 0}, "on_each_pair's_order": {"agree": 3, "disagree": 1, "too_close_to_tell": 2}}, "PBE0-D3(BJ) against ωB97M-V": {"on_each_member's_sign": {"agree": 4, "disagree": 0}, "on_each_pair's_order": {"agree": 3, "disagree": 0, "too_close_to_tell": 3}, "mean_difference": -17.4, "mean_absolute_difference_as_percent_of_the_mean_size": 5.7, "mean_absolute_difference_in_changes_between_members_as_percent_of_their_mean_size": 38.3}, "r²SCAN-D4 against ωB97M-V": {"on_each_member's_sign": {"agree": 4, "disagree": 0}, "on_each_pair's_order": {"agree": 3, "disagree": 1, "too_close_to_tell": 2}, "mean_difference": -31.5, "mean_absolute_difference_as_percent_of_the_mean_size": 10.4, "mean_absolute_difference_in_changes_between_members_as_percent_of_their_mean_size": 90.7}, "ωB97M(2) against ωB97M-V": {"on_each_member's_sign": {"agree": 4, "disagree": 0}, "on_each_pair's_order": {"agree": 3, "disagree": 0, "too_close_to_tell": 3}, "mean_difference": 2.93, "mean_absolute_difference_as_percent_of_the_mean_size": 1.0, "mean_absolute_difference_in_changes_between_members_as_percent_of_their_mean_size": 8.4}, "CCSD(T) against ωB97M-V": {"on_each_member's_sign": {"agree": 4, "disagree": 0}, "on_each_pair's_order": {"agree": 4, "disagree": 0, "too_close_to_tell": 2}, "mean_difference": -2.85, "mean_absolute_difference_as_percent_of_the_mean_size": 0.9, "mean_absolute_difference_in_changes_between_members_as_percent_of_their_mean_size": 13.2}}}, {"quantity": "the length of the bond that breaks, in Å", "methods_and_checks": ["Relaxed in PBE0-D3(BJ), in the DFT code. On 33 measured gas-phase bond lengths, PBE0-D3(BJ) is off by a mean of 0.009 Å (0.5%), and passes the marks that were set beforehand."], "members": [{"member": "InMe(NH2)2 (Z = Me)", "PBE0-D3(BJ)": 2.027}, {"member": "InCl(NH2)2 (Z = Cl)", "PBE0-D3(BJ)": 2.01}, {"member": "In(NH2)3 (Z = NH2, amido)", "PBE0-D3(BJ)": 2.026}, {"member": "In(NH2)2(NMe2) (Z = NMe2, dimethylamido)", "PBE0-D3(BJ)": 2.028}]}]}